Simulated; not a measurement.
{"formula": "ZnSiAs2", "space_group": "I-42d", "property": "infrared spectrum", "method": {"name": "r²SCAN, from the harmonic vibrations at Γ and the Born charges", "program": "dft", "known_error": "In our tests of r²SCAN on 200 measured infrared and Raman lines of 41 crystals, half of the frequencies were within 1.6% and nine in ten within 7%, soft ones worst, but no intensity was compared with a measurement."}, "notes": ["By symmetry, the optical modes are A1 + 3B1, seen in Raman spectra alone; 3B2 + 6E, seen in both Raman and infrared spectra; and 2A2, seen in neither.", "The lines are at their harmonic, transverse frequencies. Stability away from Γ wasn't calculated. Only some are described one by one, mostly the strongest. Intensities are areas, averaged over directions and for a mole of the formula as it's written. A relative one has the largest as 100, and is null where symmetry forbids the line. Brackets give the direction of the field that is absorbed. Only the main shares of the kinetic energy are given. A line with no motion named may still stretch bonds.", "The remaining notes are on the crystal's structure and ground state.", "The gap in r²SCAN is typically 20 to 30% too narrow, by our tests."], "values": {"infrared_active_lines": 9, "strongest_line_cm-1": 396, "its_intensity_km_per_mol": 368, "total_intensity_km_per_mol": 771, "highest_polar_longitudinal_frequency_cm-1": 408, "lines": [{"frequency_cm-1": 81, "symmetry": "E (⊥ c)", "relative_intensity": 0, "raman_active": true, "kinetic_energy": "Zn 51%, As 46%"}, {"frequency_cm-1": 135, "symmetry": "E (⊥ c)", "relative_intensity": 3, "raman_active": true, "kinetic_energy": "As 65%, Zn 19%, Si 16%"}, {"frequency_cm-1": 205, "symmetry": "E (⊥ c)", "relative_intensity": 18, "raman_active": true, "kinetic_energy": "Zn 60%, As 34%", "motion": "stretches Zn–As"}, {"frequency_cm-1": 232, "symmetry": "E (⊥ c)", "relative_intensity": 18, "raman_active": true, "kinetic_energy": "As 56%, Zn 44%", "motion": "stretches Zn–As"}, {"frequency_cm-1": 242, "symmetry": "B2 (∥ c)", "relative_intensity": 17, "raman_active": true, "kinetic_energy": "As 66%, Zn 34%", "motion": "stretches Zn–As"}, {"frequency_cm-1": 378, "symmetry": "B2 (∥ c)", "relative_intensity": 53, "raman_active": true, "kinetic_energy": "Si 72%, As 28%", "motion": "stretches Si–As"}, {"frequency_cm-1": 396, "symmetry": "E (⊥ c)", "relative_intensity": 100, "raman_active": true, "kinetic_energy": "Si 80%, As 20%", "motion": "stretches Si–As"}, {"frequency_cm-1": 396, "symmetry": "B1", "relative_intensity": null, "raman_active": true, "kinetic_energy": "Si 92%", "motion": "stretches Si–As"}], "all_absorbing_lines_cm-1": [81, 115, 135, 205, 232, 242, 375, 378, 396], "their_relative_intensities": [0, 0, 3, 18, 18, 17, 1, 53, 100]}, "structure": {"cell": {"a": 5.606, "c": 10.926}, "sites": [["Zn", "4a", 0, 0, 0], ["Si", "4b", 0, 0, 0.5], ["As", "8d", 0.2628, 0.25, 0.125]], "relaxed_in": "r²SCAN", "starting_structure": "a calculated one from the Materials Project"}, "ground_state": {"method": "r²SCAN", "program": "dft", "energy_above_hull_meV_per_atom": 0, "magnetic_order": "none"}, "notes_on_the_results": {"notes": ["The Born charges, as means over directions and each element's atoms, are 1.79 for Zn, 1.87 for Si and −1.83 for As."]}, "run_times": {"this_property": ["r²SCAN DFPT Γ-point phonons, permittivity and Born charges with their ground state (8 atoms, 147 k-points, 1,560-point k-mesh for the field's response in a reduced basis): 15 min on 16 vCPUs (Intel Xeon)."]}}